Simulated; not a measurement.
{"formula": "BiNiTe", "space_group": "P3m1", "property": "optical response and colour of a metal", "method": {"name": "r²SCAN+rVV10", "program": "dft", "known_error": "In our tests on 21 metals, its reflectance near 633 nm missed the measured one by 4 percentage points in the median, but by 19 to 28 in copper, TiN and AuAl₂, and in an earlier test by 38 in VN."}, "notes": ["The spectrum is that of independent particles, without local fields or spin–orbit coupling. The free electrons' damping isn't calculated, but taken as 0.1 eV. The transitions between bands are smeared by 0.1 eV, and their lifetimes, which would smooth peaks and dips, are left out.", "A reflectance is a flat surface's at normal incidence, and the colour is that of its mirror reflection in daylight. They and ε are means over polarisations. The film is free-standing and has that mean ε, and the sunlight is AM1.5G. The sphere is far smaller than the wavelength, and a value for a range is a mean over photon energy. The dip is the lowest clear local minimum from 390 to 750 nm, and its place is only rough.", "Local fields would change ε most for light polarised perpendicular to its layers.", "The lowest plasmon is taken as the first energy at which ε₁ rises through zero with an ε₂ under 2, or under 5 if that zero is sharp. The strongest peak of energy loss can lie far higher. Over 8 eV ε₁ often grazes zero, so the plasmon can be many eV wide, and another zero could have counted. Its energy hasn't been tested against measurement."], "structure": {"cell": {"a": 3.913, "c": 5.333}, "sites": [["Bi", "1a", 0, 0, 0], ["Ni", "1b", "1/3", "2/3", 0.264], ["Te", "1c", "2/3", "1/3", 0.4791]], "relaxed_in": "r²SCAN+rVV10", "starting_structure": "a calculated one from the Alexandria database"}, "values": {"unscreened_plasma_energy_of_free_electrons_eV": 5.41, "least_unscreened_plasma_energy_over_polarisations_eV": 4.05, "polarisation_of_plasmon_and_onset": "across c", "lowest_plasmon_eV": 17.08, "interband_onset_eV": null, "reflectance_percent": {"450 nm": 59, "550 nm": 64, "633 nm": 59, "650 nm": 59}, "permittivity_at_633_nm": {"ε1": -0.9, "ε2": 25}, "dip_in_reflectance": {"wavelength_nm": 650, "reflectance_percent": 59}, "interband_ε2": {"0.5 eV": 29, "0.75 eV": 31, "1 eV": 29, "1.25 eV": 27, "1.5 eV": 25, "2 eV": 25, "3 eV": 10, "5 eV": 6.9}, "plasmonic_quality_−ε1/ε2_at_633_nm": 0.04, "colour_CIELAB": {"L*": 83, "a*": -5, "b*": 3, "C*": 5}, "sunlight_absorbed_by_an_opaque_piece_percent": 38, "daylight_through_a_10_nm_film_percent": 18, "width_of_hyperbolic_range_eV": 0.0, "absorption_of_a_small_sphere_in_water_um2_per_um3": {"400 to 700 nm": 16, "700 to 1350 nm": 4.9}, "mean_interband_ε2_from_800_to_2500_nm": 29}, "ground_state": {"method": "r²SCAN+rVV10", "program": "dft", "energy_above_hull_meV_per_atom": 0, "magnetic_order": "none"}, "notes_on_the_results": {"notes": ["The free electrons' plasma energy is 5.41 eV (6.0 across c and 4.0 along c). The plasmon is given for light polarised across c, where the crystal conducts best. With the transitions between bands, the lowest plasmon lies at 17.08 eV, where that polarisation's ε₁ rises through zero and ε₂, with the free electrons' part, is 0.43.", "Up to 8 eV, the mean ε₂ of the transitions between bands has a local peak of 32 at 0.7 eV. For light polarised across c, the ε₂ of the transitions between bands is already over 1 at 0.3 eV, the lowest energy that is looked at, so no onset is given. A clear window, in which it stays under 1 just above the plasmon, is looked for only where the plasmon lies under 5 eV.", "At 633 nm, by axis, ε is −5.0 + 23i across c and 7.4 + 27i along c. Depending on the polarisation, it reflects 60% across c and 55% along c, a contrast of 5 points.", "The absorption of a small sphere of it in water has no strong, clear peak between 0.5 and 5 eV, but rises to 72 μm² per μm³ by 5 eV. The sphere's plasmon needs ε₁ near −3.5 and a small ε₂.", "From 0.68 eV to 2.14 eV, ε₁ is negative for one polarisation and positive for another, and that is the widest of several such stretches. But to count as hyperbolic it has to be larger in size than ε₂ in both, and no such range is 0.05 eV wide. Within that stretch it comes nearest at 1.26 eV, where ε is −9.8 + 31i across c and 7.2 + 23i along c."]}, "run_times": {"this_property": ["r²SCAN+rVV10 single point with independent-particle optics (3 atoms, 972 k-points, 51 bands, k·p interpolation between the k-points): 45 s on 4 vCPUs (AMD EPYC)."]}}